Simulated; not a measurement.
{"formula": "Ni3IrGa", "space_group": "P2_1/c", "property": "orbital make-up of the electronic states", "method": {"name": "r²SCAN, with Löwdin's projections of the states", "program": "our DFT code", "known_error": "In our tests on 61 crystals, our DFT code and VASP agreed within 0.05 eV on a centre and 1 point on a share nine times in ten, but another choice of orbitals often changes a share by 10 to 60% of itself, and typically moves a centre by 0.1 eV, or by 0.3 for an early metal's d and 0.7 for a metal's p."}, "notes": ["Our DFT code projects the states on free atoms' orbitals, made orthogonal by Löwdin's method, and our own script averages over energy, so counts and shares are approximate.", "A shell's centre is the mean energy of the middle 80% of its filled states, over all its element's atoms, and its marks are the means around their 10% and 90% points. Its count includes its share of the bonds, so a formally empty shell has one too.", "Energies are from the Fermi level, and states are counted down to −12 eV, or −17 for Ga 4s and Ga 4p. A shell may have gaps between its marks, so its centre is a mean and needn't be a level. Weight in a distant band can pull a mark far out, and the centre too.", "Densities of states are of both spins, and are converged to about 5%, except beside narrow peaks and in dips. Those at the Fermi level are averaged over about 0.1 eV, so beside a steep edge they take in its tail.", "The rest of the states lies in shells that aren't named, such as most elements' outer s, or in no orbital, as between the atoms. Most metals' empty p shells aren't projected on, so their neighbours' counts and shares take in part of that weight.", "These states are calculated without spin–orbit coupling, which would split Ir 5d.", "The remaining notes are on the crystal's structure and ground state.", "r²SCAN can give a metal moments that are too large, or that the real one lacks, and can choose the wrong order."], "values": {"filled_shells": {"Ni 3d": {"electrons_per_atom": 8.8, "centre_eV": -2.1, "lower_mark_eV": -4.2, "upper_mark_eV": -0.7}, "Ir 5d": {"electrons_per_atom": 8.0, "centre_eV": -3.58, "lower_mark_eV": -5.8, "upper_mark_eV": -0.7}, "Ga 4s": {"electrons_per_atom": 1.2, "centre_eV": -7.82, "lower_mark_eV": -10.3, "upper_mark_eV": -2.9}, "Ga 4p": {"electrons_per_atom": 2.5, "centre_eV": -4.59, "lower_mark_eV": -7.9, "upper_mark_eV": -1.7}}, "states_at_the_fermi_level_per_eV_per_atom": 0.79, "mean_states_per_eV_per_atom_in_ranges_from_the_fermi_level": {"−1.5 to 0 eV": 1.49, "−0.3 to 0 eV": 0.83, "0 to 0.3 eV": 0.86, "0 to 1.5 eV": 0.56}, "shares_at_the_fermi_level_percent": {"Ni 3d": 64, "Ir 5d": 24, "Ga 4p": 5, "Ga 4s": 2, "the rest": 6}, "states_at_the_fermi_level_per_eV_per_atom_of_its_element": {"Ni 3d": 0.84, "Ir 5d": 0.94, "Ga 4s": 0.061, "Ga 4p": 0.18}}, "structure": {"cell": {"a": 6.268, "b": 5.13, "c": 8.516, "beta": 119.22}, "sites": [["Ni", "4e", -0.0011, 0.1236, 0.2497], ["Ni", "4e", 0.1976, 0.6188, 0.0444], ["Ni", "4e", 0.3978, 0.1307, 0.851], ["Ir", "4e", 0.1987, 0.1254, 0.0487], ["Ga", "4e", 0.3883, 0.6384, 0.8417]], "relaxed_in": "r²SCAN", "starting_structure": "a calculated one from the Alexandria database"}, "ground_state": {"method": "r²SCAN", "program": "our DFT code", "energy_above_hull_meV_per_atom": 56, "magnetic_order": "ferromagnetic"}, "notes_on_the_results": {"notes": ["Within 1.5 eV of the Fermi level the density of states, per eV and atom and averaged over about 0.1 eV, is highest (2.23) at the lower end of that range. Within 1.5 eV of the Fermi level it is lowest (0.35) at the upper end of that range."]}, "run_times": {"this_property": ["Our DFT code, r²SCAN single point with density of states (20 atoms, 210 k-points, 1,287-point k-mesh for the density of states, spin-polarised): 7.3 min on 16 vCPUs (Intel Xeon)."]}}